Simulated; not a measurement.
{"formula": "SrSi2", "space_group": "P4_332", "property": "core-level binding energy in X-ray photoemission", "of": {"line": "Sr 3d5/2"}, "method": {"name": "HSE06 without the valence electrons' spin–orbit coupling, with a core electron lifted to the Fermi level on one atom in a supercell of 24 atoms, and the valence electrons relaxed (ΔSCF)", "program": "dft", "known_error": "In our tests without moments, this calculation in HSE06 put 15 measured lines of elements past Ti too low by 0.4 to 2.8 eV, so only differences between one element's crystals should be set against measurements."}, "notes": ["The energies are the calculation's own, with no measured line to set their scale. In the supercell, the DFT code's search for a lower state of the electrons was off. Satellites, vibrations and surfaces are left out."], "caution": "The crystal's structure or ground state is in some doubt; see the notes after the results.", "structure": {"cell": {"a": 6.544}, "sites": [["Sr", "4a", 0.125, 0.125, 0.125], ["Si", "8c", 0.4218, 0.4218, 0.4218]], "relaxed_in": "r²SCAN", "starting_structure": "a measured one from the Crystallography Open Database"}, "values": {"binding_energy_from_the_fermi_level_eV": 132.68, "counted_from": "the Fermi level"}, "ground_state": {"method": "r²SCAN", "program": "dft", "energy_above_hull_meV_per_atom": 0, "magnetic_order": "none"}, "notes_on_the_results": {"notes": ["The same calculation in plain r²SCAN gives 134.03 eV. Part of that difference is the core's own, and alike in all of the element's crystals.", "The remaining notes are on the crystal's structure and ground state.", "The ground state's bands, in r²SCAN, touch or overlap only slightly, and that functional can close a real gap."]}, "run_times": {"this_property": ["HSE06 single point (12 atoms, 128 k-points): 57 s on 16 vCPUs (AMD EPYC).", "HSE06 ΔSCF core-level binding energy from a ground state and a spin-polarised core-hole run (24 atoms, 4×4×4 k-mesh): 3.6 min on 32 vCPUs (AMD EPYC).", "r²SCAN single point (12 atoms, 128 k-points): 7 s on 4 vCPUs (AMD EPYC).", "r²SCAN ΔSCF core-level binding energy from a ground state and a spin-polarised core-hole run (24 atoms, 4×4×4 k-mesh): 29 s on 16 vCPUs (AMD EPYC).", "Together these used 2.3 vCPU-hours."]}}